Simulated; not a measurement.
{"formula": "Ni3P", "space_group": "I-4", "property": "the elastic constants, and the bulk, shear and Young's moduli", "method": {"name": "small strains, starting from the crystal as relaxed in MS2", "program": "VASP 6.6.1", "run_in": "MS2", "as_run": ["VASP strained the relaxed crystal, in MS2."], "in_general": "The cell is strained slightly along each independent direction, its atoms are relaxed, and the elastic constants are read from the stresses, in the ground state's own method and magnetic order. The moduli are Hill's means for a dense polycrystal at 0 K. They say how a perfect crystal gives at first, and nothing of when it yields or breaks. Our DFT code, VASP or ABINIT gives the forces and stresses, and our own scripts fit the constants to them. Outside our DFT code they also relax the atoms, and they correct VASP's stress for its cutoff."}, "notes": ["VASP strained the relaxed crystal, in MS2."], "values": {"bulk_modulus_in_GPa": null, "shear_modulus_in_GPa": null, "Young's_modulus_in_GPa": null}, "structure": {"cell": {"a": 8.85, "c": 4.308}, "sites": [["Ni", "8g", 0.0319, 0.1346, 0.2279], ["Ni", "8g", 0.0765, 0.6112, 0.0097], ["Ni", "8g", 0.1695, 0.7201, 0.4931], ["P", "8g", 0.047, 0.2147, 0.7303]], "relaxed_in": "MS2", "starting_structure": "a measured one from the Crystallography Open Database"}, "notes_on_the_results": {"notes": ["Stiffness: no result. A strained cell's calculation didn't finish."]}, "run_times": {"this_calculation": ["The learned potential PET-OMat, finite-difference Hessian to precondition DFT's relaxation, 3 runs (16 atoms): 10 to 12 s each on 4 vCPUs (Intel Xeon), summing to 32 s.", "VASP, MS2 relaxation in a fixed cell for the elastic constants, 2 runs (16 atoms, 13×13×13 k-mesh): 3.6 h (4 steps) and 5.3 h (5 steps) on 32 vCPUs (AMD EPYC).", "VASP, MS2 relaxation in a fixed cell for the elastic constants, unfinished (16 atoms, 13×13×13 k-mesh): 10 h on 32 vCPUs (Intel Xeon).", "Together these used 602 vCPU-hours."]}}